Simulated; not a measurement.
{"formula": "ZnSe2O5", "space_group": "Pbcn", "property": "point defect", "of": {"defect": "interstitial Zn"}, "method": {"name": "HSE06 supercell at one k-point, with the atoms held where r²SCAN left them after a search in PBEsol, and corrected for its size", "program": "VASP 6.6.1, with our DFT code for the band gap and the permittivities, and pydefect 0.10.1 for the correction"}, "notes": ["Charges from +2 to 0 were calculated, in a supercell of 128 atoms whose images lie 12.5 Å apart. There, at one mean-value k-point, away from Γ, VASP relaxed seven defect structures with PBEsol, and then, with r²SCAN, the best at each charge that the defect held. A relaxation stops, often at its first step in the second functional, once it is predicted to gain under 4 meV more in the first or 8 meV in the second, and that gain is counted. One that runs out of steps may have up to 50 meV left. The size correction (after Kumagai and Oba) uses a static permittivity of 9.5 to 15.0 by axis.", "Only its likeliest places were calculated, so a lower one may have been missed. Only the nearest neighbours are listed, so longer bonds may be left out.", "The remaining notes are on the crystal's structure and ground state.", "The gap in r²SCAN is typically 20 to 30% too narrow, by our tests."], "caution": "Some of these results are doubtful; see the notes after them.", "values": {"host_band_gap_eV": 4.41, "stable_charges": [2, 0], "further_charges_may_be_stable": true, "transition_levels": [{"charges": "+2/0", "above_valence_band_eV": 2.19, "below_conduction_band_eV": 2.22}]}, "structure": {"cell": {"a": 6.801, "b": 10.436, "c": 6.055}, "sites": [["Zn", "4c", 0, 0.0597, 0.25], ["Se", "8d", 0.1319, 0.3453, 0.0296], ["O", "4c", 0, 0.4309, 0.25], ["O", "8d", 0.1579, 0.0668, 0.5448], ["O", "8d", 0.1951, 0.2097, 0.1569]], "relaxed_in": "r²SCAN", "starting_structure": "a calculated one from the Materials Project"}, "ground_state": {"method": "r²SCAN", "program": "our DFT code", "energy_above_hull_meV_per_atom": 0, "magnetic_order": "none"}, "notes_on_the_results": {"notes": ["VASP then ran HSE06 on three of the defect's structures and on the perfect cell, with the atoms held. Those are the states that were stable in r²SCAN or might become so, and the hybrid hasn't tested any other charge. The valence-band top is the perfect cell's highest level, moved by r²SCAN's step from its k-point to the true top, and the gap of 4.4 eV is HSE06's by our DFT code.", "As the Fermi level rises through the gap, the defect's charge goes from +2 to 0. (+2/0) lies 2.19 eV above the valence-band top and 2.22 eV below the conduction-band bottom. It takes more than one electron at once, but there the charge +1 lies 0.02 eV higher, so near that a negative U isn't shown. No negative state was found to be stable in the gap.", "Counting from the valence-band top, the study from r²SCAN's energies, in the same gap, has (+2/0) at 2.13 eV.", "At a charge of +2, it has 4 O at 1.91 to 2.09 Å. At a charge of 0, it has 5 O at 1.96 to 2.11 Å, and one Se atom has moved 1.3 Å off its site.", "No run was made at a negative charge, since the search stops where PBEsol shows no level of the defect's own for more electrons, so such a state isn't ruled out.", "HSE06 often makes so wide a gap too narrow, by a few tenths of an eV or, in the widest, by over 2 eV, so levels may lie further from one edge or both than is given, and one just inside the true gap may be missed."], "on_the_method": {"known_error": "This sort of defect wasn't checked systematically, but donors' levels deeper than 0.1 eV were 0.3 eV from measured ones on average, and anion vacancies' 0.5 eV."}}, "run_times": {"this_property": ["Our DFT code, r²SCAN single point (32 atoms, 24 k-points): 18 s on 4 vCPUs (AMD EPYC).", "Our DFT code, HSE06 single point with band energies (32 atoms, 18 k-points, bands at 1 k-point): 2.3 min on 16 vCPUs (AMD EPYC).", "Our DFT code, r²SCAN single point with band energies (32 atoms, 75 k-points, bands at 4 k-points): 12 s on 16 vCPUs (AMD EPYC).", "Our DFT code, r²SCAN DFPT Γ-point phonons, permittivity and Born charges with their ground state (32 atoms, 24 k-points, further k-points of its own for the field's response): 1.7 min on 16 vCPUs (AMD EPYC).", "pydefect, finite-size charge corrections, 9 runs: 2 to 3 s each on 4 vCPUs, summing to 25 s.", "Its runs, timed or not, include those on the perfect crystal, and the semilocal search for the defect's structures."]}}